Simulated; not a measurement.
{"formula": "Ag3Zn", "space_group": "P4/mmm", "property": "Bader charges", "method": {"name": "r²SCAN, with Bader's analysis of the density", "program": "our DFT code", "known_error": "In our tests on over 100 crystals, our DFT code's and VASP's mean charges of an element differed by 0.01 e in the median, and by about 0.3 e at most, in perchlorates, where our DFT code's match a calculation with all the electrons."}, "notes": ["Sites are numbered by element in the order of the structure's list, and are given only where an element's atoms differ by 0.05 e or more.", "A Bader charge is not an oxidation state: in a salt it's usually smaller, and in an alloy it also counts how the atoms share the space.", "Our own script averages the atoms' charges, and gives any maximum of the density on a bond between two like atoms of a non-metal or metalloid to those atoms.", "Electrons between the atoms, as in an electride, count as an atom's unless the density has a maximum there."], "structure": {"cell": {"a": 2.917, "c": 7.715}, "sites": [["Ag", "1a", 0, 0, 0], ["Ag", "2h", 0.5, 0.5, 0.2657], ["Zn", "1b", 0, 0, 0.5]], "relaxed_in": "r²SCAN", "starting_structure": "a calculated one from the Alexandria database"}, "values": {"mean_charges_e": {"Ag": -0.1, "Zn": 0.29}, "charges_of_unlike_sites_e": {"Ag1": -0.01, "Ag2": -0.14}, "mean_basin_volumes_Å3": {"Ag": 17.5, "Zn": 13.3}}, "ground_state": {"method": "r²SCAN", "program": "our DFT code", "energy_above_hull_meV_per_atom": 11, "magnetic_order": "none"}, "run_times": {"this_property": ["Our DFT code, r²SCAN single point with Bader charges (4 atoms, 3,072 k-points): 29 s on 4 vCPUs (Intel Xeon)."]}}